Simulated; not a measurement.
{"formula": "K2ZrSi3O9", "space_group": "P6_3/m", "property": "point defect", "of": {"defect": "Ba on K's site"}, "method": {"name": "r²SCAN supercell at one k-point, searched from several starting structures in PBEsol, relaxed in VASP, given its energies by single points in our DFT code, corrected for its size, and set against HSE06's band edges", "program": "VASP 6.6.1 for the supercells' structures, with our DFT code for their energies, our DFT code for the band edges and the permittivity, and pydefect 0.10.1 for the correction", "known_error": "Twenty donors' levels were 0.15 eV from measured ones on average, but the seven deeper than 0.1 eV were 0.4 off and the worst 1.4; formation energies were 0.5 eV off for Schottky and Frenkel pairs, nearly all in halides, and a like calculation of neutral oxygen vacancies was 0.8 eV off. All those tests but the oxygen vacancies' had VASP's energies for the supercells, and not our DFT code's. The cells weren't relaxed again in our DFT code, which would usually change the energies only slightly. A capture's relaxation and emission peak are more sensitive to that."}, "notes": ["Charges from +1 to −1 were calculated, in a supercell of 90 atoms whose images lie 10.2 Å apart. There, at one mean-value k-point, away from Γ, VASP relaxed eleven defect structures with PBEsol, and then, with r²SCAN, the best at each charge that the defect held. A relaxation stops, often at its first step in the second functional, once it is predicted to gain under 4 meV more in the first or 8 meV in the second, and that gain is counted. One that runs out of steps may have up to 50 meV left. The size correction (after Kumagai and Oba) uses a static permittivity of 8.8 to 9.4 by axis.", "The remaining notes are on the crystal's structure and ground state.", "The gap in r²SCAN is typically 20 to 30% too narrow, by our tests."], "caution": "Some of these results are doubtful; see the notes after them.", "structure": {"cell": {"a": 6.927, "c": 10.242}, "sites": [["K", "4f", "1/3", "2/3", 0.0547], ["Zr", "2b", 0, 0, 0], ["Si", "6h", 0.3859, 0.1241, 0.25], ["O", "6h", 0.4841, 0.3949, 0.25], ["O", "12i", 0.0161, 0.7611, 0.6167]], "relaxed_in": "r²SCAN", "starting_structure": "a measured one from the Crystallography Open Database"}, "values": {"host_band_gap_eV": 6.68, "stable_charges": [1, 0], "further_charges_may_be_stable": true, "transition_levels": [{"charges": "+1/0", "above_valence_band_eV": 5.33, "below_conduction_band_eV": 1.35, "kind": "electron localised at the defect"}], "formation_energy_with_fermi_level_at_valence_band_top_eV": {"+1": -4.39, "0": 0.93, "-1": 8.38}, "formation_energy_with_fermi_level_in_mid_gap_eV": -1.06, "growth_for_these_energies": {"favours_the_defect": "most", "chemical_potentials_from_elements_at_0_K_eV": {"Ba": -2.27, "K": -1.06}, "in_equilibrium_with": ["elemental Si", "solid K₂ZrSi₂O₇ from the Materials Project", "solid BaSiO₃ from the Materials Project", "solid BaZrSi₂O₇ (structure by analogy)"]}, "unpaired_electrons": {"+1": 0, "0": 1}, "capture_of_a_carrier": {"charge_before": 0, "captures": "hole", "zero_phonon_line_eV": 5.33, "relaxation_energy_eV": 1.25, "mean_phonon_energy_meV": 84, "huang_rhys_factor": 14.8, "classical_barrier_to_nonradiative_capture_eV": 3.32, "emission_peak_if_radiative_eV": 4.07, "emission_width_at_300_K_eV": 0.79}}, "ground_state": {"method": "r²SCAN", "program": "our DFT code", "energy_above_hull_meV_per_atom": 0, "magnetic_order": "none"}, "notes_on_the_results": {"notes": ["Aligned by the mean electrostatic potential, HSE06's valence-band top lies 0.81 eV below r²SCAN's, and its conduction-band bottom 0.24 eV above r²SCAN's, whose gap is 5.63 eV with the supercell's settings. Unless it is said below, a deep level stays put while those edges move, so its depth changes by that edge's shift.", "The formation energies and levels are from single points in our DFT code with r²SCAN, at the same k-point, on the structures that VASP relaxed: the perfect cell's and the defect's at charges of +1, 0 and −1, and also as the trapped electron distorts it. The elements' energies are our DFT code's too, as the chemical potentials are. The structures, the spins, the orbitals that decide which states count and the relaxation that follows a capture are VASP's. So are r²SCAN's own gap and band edges above, and the energy by which the perfect crystal traps a carrier, which therefore compares only roughly with the energies here.", "At the level (+1/0) the electron is localised on a single Zr (one with 6 O neighbours). Its energy is taken from the orbital that it fills, in the distorted cell with that orbital empty, since r²SCAN would spread it out, and moves with the conduction-band bottom from r²SCAN to HSE06. It isn't known whether the defect can turn negative, since no starting structure put a second electron into the first one's distortion.", "At a charge of +1, it has 9 O at 2.74 to 3.17 Å, where K had 9 O at 2.81 to 3.26 Å. At a charge of 0 the defect has the localised electron. 87% of its orbital is on one Zr. The Zr's 6 bonds to O, of 2.06 to 2.13 Å, lengthen by between 0.04 and 0.13 Å.", "At a charge of 0 the defect can capture a hole from the valence-band top, which frees 5.33 eV. The atoms then move, by 3.0 amu^½ Å in mass-weighted distance, and give 1.25 eV to phonons, so the emission peaks at 4.07 eV. Of that relaxation, 0.41 eV is the correction for the cell's size, mostly for the ions' polarisation beyond it. The motion and its forces are only those within the cell. By the forces that set off that motion, the phonons' mean energy is 84 meV, and so the Huang–Rhys factor is 15. That makes the band 0.76 eV wide at half its height in the cold, and 0.79 eV at 300 K. The two states' parabolas cross 3.3 eV up, which is the classical barrier to capture without light. Any error in HSE06's gap passes into these energies. Stiff modes rule the phonons' mean energy, so the Huang–Rhys factor is a lower bound. The hole is taken from its band's edge, though by this method it first traps itself in this crystal, by 0.95 eV, which would lower the zero-phonon line by as much. In our tests in GaN, this method's emission peaks were 0.15 to 0.9 eV too low.", "At a charge of −1 the extra electrons spread widely from each of the search's usual starting structures that settled in PBEsol, whose conduction band lies too low. So four distorted starting structures were relaxed again at a k-point where that band lies 0.28 eV higher. The lowest structure that kept those electrons localised was relaxed in r²SCAN at the usual k-point, and kept them there too.", "By this method an electron also traps itself in the perfect crystal, by 0.80 eV, so no more than the rest of its depth binds it to the defect.", "O₂ is taken as no richer than at 1000 K and 1 bar, and all else is at 0 K. With the Fermi level less than 4.39 eV above the valence-band top its energy is below zero, so it would form until it had pushed the Fermi level back.", "Only the nearest neighbours are listed, so longer bonds may be left out. HSE06 often makes so wide a gap too narrow, by a few tenths of an eV or, in the widest, by over 2 eV, so levels may lie further from one edge or both than is given, and one just inside the true gap may be missed. The edges' error also passes into the formation energies of charged states, and of those with a shallow or localised carrier."]}, "run_times": {"this_property": ["Our DFT code, r²SCAN single point (30 atoms, 48 k-points): 14 s on 4 vCPUs (Intel Xeon 6975P-C).", "Our DFT code, HSE06 single point with band energies (30 atoms, 18 k-points, bands at 1 k-point): 97 s on 16 vCPUs (Intel Xeon).", "Our DFT code, r²SCAN single point with band energies (30 atoms, 75 k-points, bands at 4 k-points): 9 s on 16 vCPUs (Intel Xeon).", "Our DFT code, r²SCAN DFPT Γ-point phonons, permittivity and Born charges with their ground state (30 atoms, 48 k-points, further k-points of its own for the field's response): 2.6 min on 16 vCPUs (Intel Xeon).", "pydefect, finite-size charge corrections, 20 runs: 2 to 8 s each on 4 vCPUs, summing to 61 s.", "Our DFT code, r²SCAN single point, 5 runs (90 atoms, 1 k-point): from 22 s to 85 s (spin-polarised) on 4 vCPUs (Intel Xeon), summing to 4.3 min.", "Our DFT code, r²SCAN single point with band energies (30 atoms, 75 k-points, bands at 13 k-points): 29 s on 4 vCPUs (Intel Xeon).", "Its runs, timed or not, include those on the perfect crystal, and any on an element, but not those behind its hull of competing phases."]}}